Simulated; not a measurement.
{"material": "amorphous SiO₂/largely crystalline HfO₂ with an oxide layer of 75% Ge and 25% Ba", "family": "dipole layers between amorphous silica and largely crystalline hafnia", "design": {"dopant": "Ba", "codopant": "Ge", "share": 75}, "added_cations_1e14_per_cm2": {"Ba": 1.81, "Ge": 5.44}, "method": "Learned potentials made this structure. NEP89 quenched the two films, and PET-MAD relaxed them, and then, with every mass set to 25 u, melted the middle of the stack at 5000 K, held it at 3200 K for 4.5 ps, cooled it to 1400 K in 9 ps and then to 100 K, and relaxed it. r²SCAN at 500 eV (PAW, Γ point, dipole correction) then relaxed it for up to 12 steps, towards 0.12 eV/Å. Atoms tagged 0 stayed where the potentials put them, and those tagged 2 moved as one body. The undoped stacks' and crystalline oxides' values were calculated beforehand in the DFT code, with the same PAW files. A threshold shift is the vacuum step of a blank, which is the same stack with a layer of HfO₂, less this stack's.", "check_against_measurements": "This method missed its check: for six elements, differences between mean shifts were 0.32 V off, where 0.25 was allowed and predicting no change gives 0.44. That supports a large change's direction, and not its size. The other quantities are unchecked. No measured shift was compared for Ba. No measured shift was compared for Ge.", "limits": "There is no silicon channel, gate metal or fixed charge, and the layer was put at the interface by hand. The potentials have no explicit long-range electrostatics. PET-MAD's energies favour large dipoles more than r²SCAN's do, so it probably exaggerates differences between layers. The slab's free faces can set its gap. The melt's height is fixed by an assumed volume for each oxide, which the added thickness mostly repeats.", "note": "This is one small glass. Its step scatters from glass to glass by 0.6 to 1.2 V, depending on the layer, so only the mean of many is a prediction. A state's shares are as the DFT code divides it among the atoms, and another division would give other shares.", "zero_of_the_shifts": "The blank only adds HfO₂ to HfO₂, which should shift nothing, yet its vacuum step lies 0.26 ± 0.05 V from that of the stack with no layer, for an unknown cause. So the zero of these shifts is unsure by about that much, and those from the blank were mostly more negative than the measured ones.", "threshold_shift_of_all_cells_V": {"mean": -0.513, "standard_error": 0.077, "cells": 126, "mean_from_the_stack_with_no_layer": -0.243}, "r2SCAN": {"vacuum_step_hafnia_less_silica_eV": -2.109, "slab_gap_eV": 3.397, "highest_filled_state_shares": {"O": 0.95, "Si": 0.02, "Hf": 0.0, "Ba": 0.01, "Ge": 0.01}, "lowest_empty_state_shares": {"O": 0.45, "Si": 0.0, "Hf": 0.42, "Ba": 0.0, "Ge": 0.12}, "threshold_shift_V": 0.74, "largest_force_left_eV_per_angstrom": 0.119, "dopants": {"Ba": {"effective_coordination_number": 5.92, "oxygen_bond_angstrom": 2.834, "share_of_its_oxygens_on_Si": 0.58, "share_of_its_oxygens_on_Hf": 0.42}, "Ge": {"effective_coordination_number": 4.23, "oxygen_bond_angstrom": 1.785, "share_of_its_oxygens_on_Si": 0.2, "share_of_its_oxygens_on_Hf": 0.72}}, "Si_O_Si_bridges": 45, "oxygens_on_one_Si": 7, "O_O_bonds": 0}, "structure_from_the_learned_potentials": {"cell_angstrom": [10.5, 10.5, 29.0], "elements": "O O Si O O O O Si Si O O Si O O O Si O O Si Si Si O O Si O O O Si O O Si Si O O O O O Si Si O O O Si Si O O Si O O Si O O O O O O O O O Si O Si Si O O O O Si Si O O Si Hf O O O Hf Hf O O O Hf O Hf O Hf Hf O O Hf Hf O O O O Hf O O O O Hf Hf O Hf Hf O O O O O O O O O Hf Hf Hf Hf O O O O O Hf O O Hf O O O O Hf O O O Hf Hf O O O Hf O O O O Ba O O O O Ge Ge O O O Ba O Ge O O O Ge Ge Ge O O", "tags": "1000101110101100011011011111001100111011010100010001010111100101000010001122121211112122222221222112121221121122111212221221111111121222112212211111111111111111111111", "positions_angstrom": [[9.804, 2.555, 10.509], [0.514, 7.755, 7.887], [7.578, 5.099, 5.926], [5.448, 2.96, 7.28], [0.155, 0.085, 11.004], [6.96, 9.418, 5.708], [9.863, 6.916, 12.25], [8.445, 3.194, 11.072], [2.641, 0.554, 9.298], [1.35, 4.02, 5.341], [0.388, 9.138, 13.192], [0.034, 3.964, 6.326], [1.334, 1.488, 9.319], [6.518, 0.727, 13.671], [3.249, 5.728, 5.572], [6.077, 6.374, 8.179], [7.47, 6.648, 5.352], [10.026, 6.023, 9.768], [10.33, 1.19, 9.85], [3.808, 7.034, 6.336], [5.875, 3.233, 10.387], [7.39, 3.421, 9.841], [5.039, 7.69, 5.507], [7.639, 0.608, 12.43], [3.776, 5.838, 11.338], [5.64, 9.619, 10.062], [5.747, 4.264, 11.666], [5.402, 5.811, 11.192], [6.71, 7.757, 7.612], [0.316, 5.029, 7.517], [6.494, 0.431, 9.697], [0.088, 0.109, 12.619], [4.504, 6.445, 7.71], [2.979, 3.756, 7.413], [7.671, 2.41, 12.26], [1.202, 1.055, 13.454], [8.802, 4.649, 11.707], [4.164, 3.02, 8.237], [10.133, 5.561, 11.354], [9.154, 0.626, 13.034], [4.05, 3.232, 5.089], [2.043, 6.166, 9.243], [5.555, 2.891, 5.674], [0.727, 7.621, 12.757], [9.461, 0.794, 8.52], [3.743, 1.508, 8.645], [9.966, 0.881, 6.99], [4.599, 8.975, 12.418], [0.534, 10.145, 6.678], [2.902, 4.169, 5.821], [2.411, 9.718, 8.417], [6.076, 6.18, 9.771], [6.595, 4.036, 5.161], [6.18, 6.688, 12.289], [0.008, 2.388, 6.714], [5.598, 1.655, 10.371], [3.768, 7.994, 10.047], [3.188, 0.003, 10.729], [1.779, 7.615, 11.539], [0.559, 6.25, 8.528], [9.084, 4.483, 5.76], [4.273, 9.297, 10.853], [1.488, 8.949, 7.331], [4.649, 3.856, 9.512], [8.576, 0.774, 6.18], [6.12, 1.372, 5.498], [6.996, 5.216, 7.461], [7.029, 0.372, 6.434], [2.756, 6.83, 10.524], [2.605, 8.134, 6.445], [6.599, 0.377, 8.059], [6.583, 7.89, 5.988], [9.77, 7.165, 19.69], [3.272, 9.165, 20.254], [6.529, 5.538, 23.903], [1.61, 0.29, 22.097], [3.852, 3.911, 19.768], [2.721, 9.036, 22.379], [10.468, 3.438, 17.914], [9.387, 3.788, 21.899], [8.141, 1.911, 20.164], [0.3, 7.042, 15.829], [0.458, 6.826, 17.921], [9.384, 3.612, 19.732], [4.087, 2.04, 23.867], [3.536, 9.642, 16.723], [0.134, 0.286, 23.484], [4.14, 0.29, 21.903], [9.335, 2.039, 23.858], [2.724, 2.039, 22.388], [7.971, 5.537, 22.375], [9.334, 5.542, 23.854], [6.53, 9.032, 23.904], [5.616, 0.177, 19.314], [1.278, 2.038, 23.911], [5.386, 0.284, 23.488], [4.137, 3.786, 21.904], [0.2, 8.891, 19.91], [4.489, 0.247, 15.454], [6.856, 3.785, 22.096], [3.922, 7.25, 19.598], [5.384, 7.284, 23.482], [3.149, 0.436, 18.201], [5.385, 3.786, 23.489], [7.973, 2.036, 22.381], [9.418, 8.716, 16.288], [4.934, 5.388, 18.969], [1.607, 3.788, 22.098], [8.22, 5.523, 20.24], [8.214, 9.171, 20.307], [9.384, 7.286, 21.892], [6.857, 0.286, 22.094], [2.856, 5.673, 20.307], [9.91, 0.859, 15.528], [1.536, 1.957, 18.268], [0.132, 3.787, 23.487], [7.545, 7.576, 16.075], [2.721, 5.539, 22.381], [1.277, 5.54, 23.905], [9.389, 0.291, 21.896], [2.393, 3.879, 18.366], [4.135, 7.285, 21.897], [6.53, 2.034, 23.908], [6.826, 9.085, 18.852], [8.307, 0.184, 18.129], [0.203, 5.239, 19.675], [9.73, 0.12, 19.87], [2.998, 1.871, 20.193], [1.783, 9.648, 15.763], [5.884, 7.537, 19.568], [3.59, 7.948, 17.758], [0.132, 7.287, 23.479], [6.708, 5.884, 16.665], [1.604, 7.288, 22.087], [4.087, 9.035, 23.854], [7.971, 9.036, 22.373], [6.853, 1.978, 18.358], [4.934, 3.034, 14.432], [6.855, 7.286, 22.086], [1.279, 9.034, 23.904], [6.875, 5.687, 18.612], [9.336, 9.038, 23.849], [4.085, 5.54, 23.859], [0.327, 0.266, 18.002], [9.087, 6.371, 15.321], [7.091, 4.541, 14.08], [0.255, 1.948, 19.928], [7.774, 3.801, 18.386], [7.46, 9.374, 12.378], [1.33, 6.943, 14.103], [9.543, 10.342, 16.861], [5.589, 1.522, 14.943], [6.594, 1.818, 16.416], [7.795, 0.532, 10.659], [1.264, 5.256, 16.202], [2.368, 4.192, 13.826], [0.973, 4.866, 11.85], [3.921, 0.298, 19.898], [6.381, 8.975, 16.973], [8.199, 7.366, 18.325], [6.393, 7.833, 14.534], [1.166, 0.738, 15.193], [6.189, 8.37, 12.909], [0.94, 4.991, 17.941], [1.868, 1.954, 16.207], [5.257, 2.771, 19.036]]}, "structure_after_r2SCAN": {"cell_angstrom": [10.5, 10.5, 29.0], "elements": "O O Si O O O O Si Si O O Si O O O Si O O Si Si Si O O Si O O O Si O O Si Si O O O O O Si Si O O O Si Si O O Si O O Si O O O O O O O O O Si O Si Si O O O O Si Si O O Si Hf O O O Hf Hf O O O Hf O Hf O Hf Hf O O Hf Hf O O O O Hf O O O O Hf Hf O Hf Hf O O O O O O O O O Hf Hf Hf Hf O O O O O Hf O O Hf O O O O Hf O O O Hf Hf O O O Hf O O O O Ba O O O O Ge Ge O O O Ba O Ge O O O Ge Ge Ge O O", "tags": "1000101110101100011011011111001100111011010100010001010111100101000010001122121211112122222221222112121221121122111212221221111111121222112212211111111111111111111111", "positions_angstrom": [[9.807, 2.545, 10.519], [0.514, 7.755, 7.887], [7.578, 5.099, 5.926], [5.448, 2.96, 7.28], [0.132, 0.066, 10.98], [6.96, 9.418, 5.708], [9.854, 6.919, 12.229], [8.445, 3.186, 11.071], [2.635, 0.559, 9.29], [1.35, 4.02, 5.341], [0.368, 9.132, 13.174], [0.034, 3.964, 6.326], [1.333, 1.498, 9.321], [6.46, 0.728, 13.631], [3.249, 5.728, 5.572], [6.077, 6.374, 8.179], [7.47, 6.648, 5.352], [10.02, 6.022, 9.76], [10.331, 1.189, 9.842], [3.808, 7.034, 6.336], [5.877, 3.24, 10.384], [7.395, 3.417, 9.838], [5.039, 7.69, 5.507], [7.61, 0.605, 12.413], [3.779, 5.85, 11.335], [5.615, 9.632, 10.058], [5.758, 4.273, 11.66], [5.406, 5.816, 11.186], [6.71, 7.757, 7.612], [0.316, 5.029, 7.517], [6.479, 0.435, 9.692], [0.056, 0.096, 12.59], [4.504, 6.445, 7.71], [2.979, 3.756, 7.413], [7.677, 2.409, 12.265], [1.15, 1.067, 13.414], [8.811, 4.64, 11.702], [4.164, 3.02, 8.237], [10.13, 5.562, 11.339], [9.122, 0.588, 13.027], [4.05, 3.232, 5.089], [2.039, 6.16, 9.24], [5.555, 2.891, 5.674], [0.718, 7.621, 12.73], [9.461, 0.794, 8.52], [3.743, 1.508, 8.645], [9.966, 0.881, 6.99], [4.558, 8.965, 12.396], [0.534, 10.145, 6.678], [2.902, 4.169, 5.821], [2.411, 9.718, 8.417], [6.082, 6.188, 9.772], [6.595, 4.036, 5.161], [6.176, 6.69, 12.291], [0.008, 2.388, 6.714], [5.594, 1.663, 10.379], [3.757, 7.998, 10.022], [3.163, 0.01, 10.728], [1.781, 7.628, 11.523], [0.559, 6.25, 8.528], [9.084, 4.483, 5.76], [4.246, 9.303, 10.833], [1.488, 8.949, 7.331], [4.649, 3.859, 9.511], [8.576, 0.774, 6.18], [6.12, 1.372, 5.498], [6.996, 5.216, 7.461], [7.029, 0.372, 6.434], [2.756, 6.833, 10.513], [2.605, 8.134, 6.445], [6.599, 0.377, 8.059], [6.583, 7.89, 5.988], [9.654, 7.295, 19.642], [3.178, 9.266, 20.209], [6.436, 5.644, 23.852], [1.517, 0.396, 22.046], [3.751, 4.015, 19.711], [2.628, 9.143, 22.328], [10.349, 3.558, 17.856], [9.294, 3.895, 21.847], [8.03, 2.022, 20.113], [0.244, 7.18, 15.783], [0.331, 6.944, 17.879], [9.285, 3.725, 19.675], [3.994, 2.146, 23.816], [3.446, 9.737, 16.662], [0.041, 0.393, 23.433], [4.047, 0.397, 21.852], [9.242, 2.146, 23.807], [2.631, 2.146, 22.337], [7.878, 5.644, 22.324], [9.241, 5.649, 23.803], [6.437, 9.139, 23.852], [5.51, 0.289, 19.271], [1.185, 2.144, 23.86], [5.292, 0.391, 23.437], [4.044, 3.893, 21.853], [0.104, 9.012, 19.858], [4.401, 0.39, 15.442], [6.763, 3.892, 22.045], [3.828, 7.351, 19.549], [5.291, 7.391, 23.43], [3.034, 0.523, 18.145], [5.292, 3.892, 23.438], [7.88, 2.143, 22.33], [9.326, 8.843, 16.246], [4.859, 5.493, 18.979], [1.514, 3.894, 22.046], [8.123, 5.646, 20.196], [8.122, 9.268, 20.254], [9.291, 7.393, 21.841], [6.764, 0.393, 22.042], [2.752, 5.775, 20.256], [9.822, 1.004, 15.493], [1.436, 2.068, 18.207], [0.039, 3.894, 23.435], [7.476, 7.67, 16.035], [2.628, 5.646, 22.33], [1.183, 5.647, 23.854], [9.295, 0.398, 21.845], [2.275, 3.992, 18.337], [4.042, 7.392, 21.846], [6.436, 2.14, 23.856], [6.723, 9.204, 18.793], [8.203, 0.293, 18.087], [0.096, 5.354, 19.638], [9.63, 0.238, 19.815], [2.905, 1.975, 20.142], [1.676, 9.733, 15.736], [5.782, 7.666, 19.522], [3.53, 8.052, 17.715], [0.039, 7.394, 23.427], [6.628, 5.984, 16.633], [1.51, 7.394, 22.035], [3.994, 9.142, 23.802], [7.878, 9.143, 22.322], [6.741, 2.098, 18.299], [4.946, 3.118, 14.39], [6.762, 7.393, 22.035], [1.186, 9.141, 23.852], [6.78, 5.808, 18.572], [9.243, 9.145, 23.798], [3.992, 5.647, 23.808], [0.218, 0.394, 17.951], [9.038, 6.492, 15.279], [7.151, 4.578, 14.066], [0.152, 2.065, 19.878], [7.655, 3.916, 18.359], [7.437, 9.368, 12.365], [1.314, 6.965, 14.09], [9.428, 10.473, 16.809], [5.564, 1.587, 14.885], [6.579, 1.885, 16.353], [7.776, 0.533, 10.658], [1.195, 5.387, 16.186], [2.392, 4.277, 13.84], [0.981, 4.895, 11.836], [3.811, 0.401, 19.831], [6.305, 9.089, 16.913], [8.093, 7.487, 18.273], [6.3, 7.884, 14.515], [1.076, 0.827, 15.155], [6.152, 8.382, 12.876], [0.832, 5.111, 17.906], [1.777, 2.059, 16.153], [5.091, 2.869, 18.857]]}, "run_times": ["melt and quench of 2 cells with the learned potential PET-MAD, 64 runs (166 atoms): 2,185 to 6,612 s each on 4 vCPUs (AMD EPYC, Intel Xeon).", "r²SCAN relaxation, 128 runs (166 atoms): 106 to 1,053 s each on 16 vCPUs (AMD EPYC, Intel Xeon).", "HSE06 single point, 4 runs (166 atoms): 388 to 528 s each on 16 vCPUs (AMD EPYC)."]}